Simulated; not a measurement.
{"formula": "K2CrO4", "space_group": "Pnma", "property": "the electronic and static permittivities, Born charges and optical vibrations at Γ", "method": {"name": "the dielectric response, starting from the crystal as relaxed in B3LYP", "program": "our DFT code", "run_in": "B3LYP", "as_run": ["Our DFT code calculated the response to a field and the vibrations at Γ by perturbation theory in B3LYP, for the relaxed crystal. The force constants come from a coarser k-mesh than usual, and are corrected by the change that r²SCAN shows between the two."], "by_quantity": ["birefringence: B3LYP, of the electrons alone, at long wavelengths; in size", "refractive index: B3LYP, of the electrons alone, at long wavelengths"], "in_general": "Perturbation theory gives the electronic permittivity and, except in most magnets, the Born charges. Where it can't take the ground state's functional, another stands in. Harmonic vibrations give the ions' part. Against measurements, r²SCAN's electronic permittivity was typically 5% off (HSE06's 2%), at worst 31% high or 66% low, and the top frequency 3%. Across 120 crystals, r²SCAN's static permittivity was typically 4% off below 20, and 21% above. Our DFT code gives the electrons' response and force constants. A repeat uses VASP. Our own scripts take slopes where runs give only forces or Berry phases, impose symmetry and sum rules, find the modes, and apply Gonze and Lee's formulas."}, "notes": ["Our DFT code calculated the response to a field and the vibrations at Γ by perturbation theory in B3LYP, for the relaxed crystal. The force constants come from a coarser k-mesh than usual, and are corrected by the change that r²SCAN shows between the two."], "caution": "Some of these results are doubtful; see the notes after them.", "structure": {"cell": {"a": 7.786, "b": 6.119, "c": 10.48}, "sites": [["K", "4c", -0.01, 0.25, 0.2055], ["K", "4c", 0.3244, 0.25, 0.9292], ["Cr", "4c", 0.279, 0.25, 0.5902], ["O", "4c", 0.1689, 0.25, 0.4559], ["O", "4c", 0.4836, 0.25, 0.5591], ["O", "8d", 0.2302, 0.031, 0.673]], "relaxed_in": "B3LYP", "starting_structure": "a measured one from the Crystallography Open Database"}, "values": {"electronic_permittivity": 2.52, "static_permittivity": null, "refractive_index": 1.587, "birefringence": 0.009, "lowest_optical_vibration_at_Γ_in_cm⁻¹": -38, "highest_vibration_at_Γ_without_the_longitudinal_shift_in_cm⁻¹": 967, "highest_vibration_at_Γ_with_the_longitudinal_shift_in_cm⁻¹": 995}, "notes_on_the_results": {"notes": ["Electronic permittivity ε∞, with the ions held: 2.53 along a, 2.52 along b and 2.50 along c, with a mean of 2.52. Well below the gap and above the vibrations, the mean gives a refractive index of 1.587, and the birefringence is 0.009.", "Born charges in e, as means over directions: K1 +1.31, K2 +1.21, Cr +2.88, O1 −1.37 (principal values −2.63, −0.74 and −0.73), O2 −1.30 (principal values −2.70, −0.63 and −0.56), O3 −1.36 (principal values −2.70, −0.73 and −0.66).", "The static permittivity is too unsure to count as a result. A vibration at Γ is imaginary, at 38i cm⁻¹, so in B3LYP the crystal would distort, unless zero-point motion or heat holds it. The ions' response holds only at a minimum. Moving the atoms along the vibration at 38i cm⁻¹ would lower the space group to P2_1/c. From the electrons and the real vibrations alone, the static permittivity would be 5.78 along a, 9.62 along b and 10.7 along c, with a mean of 8.70.", "Optical vibrations at Γ, without the longitudinal shift, run from 38i to 967 cm⁻¹, and number 81. Other imaginary ones lie at 26i and 26i cm⁻¹. The lowest one's kinetic energy is 99% O, and the highest one's 67% O and 33% Cr. With the field that a long polar wave brings, the highest frequency in any direction is 995 cm⁻¹.", "By site, the lowest vibration's kinetic energy is 60% O3 and 38% O1."], "on_the_method": {"caveats": ["The static permittivity is too unsure to count as a result. A vibration at Γ is imaginary, at 38i cm⁻¹, so in B3LYP the crystal would distort, unless zero-point motion or heat holds it.", "Other imaginary ones lie at 26i and 26i cm⁻¹."]}}, "run_times": {"this_calculation": ["Our DFT code, B3LYP DFPT Γ-point phonons with their ground state (28 atoms, 8 k-points): 62 min on 16 vCPUs (AMD EPYC).", "Our DFT code, r²SCAN DFPT Γ-point phonons with their ground state, 2 runs (28 atoms): 5.9 min (8 k-points) and 8.1 min (24 k-points) on 16 vCPUs (AMD EPYC).", "Our DFT code, B3LYP single point (28 atoms, 8 k-points): 64 s on 16 vCPUs (AMD EPYC).", "Our DFT code, B3LYP DFPT permittivity and Born charges with their ground state (28 atoms, 8 k-points): 7.8 min on 16 vCPUs (AMD EPYC).", "Together these used 23 vCPU-hours."]}}